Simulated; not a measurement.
{"formula": "Na4U3ZrN8", "space_group": "R-3m", "property": "refractive index and optical absorption", "method": {"name": "r²SCAN by independent particles, moved to HSE06's gap, without excitons, local fields, phonons or spin–orbit coupling", "program": "dft", "known_error": "We have no test on magnets, and in our tests on 54 other crystals with direct gaps over 1.2 eV, it missed the refractive index measured below the gap by 3% on average."}, "notes": ["Spin–orbit coupling, which is left out, splits a partly filled f shell, and may change the gap and this spectrum markedly.", "The onsets share the error of HSE06's gap. We have no test on such magnets, and in our tests on four magnetic dioxides of actinides HSE06 missed the measured gap by 0.3 eV on average.", "The remaining notes are on the crystal's structure and ground state.", "A partly filled 5f shell has several states in r²SCAN, and a calculation can end in one that is up to 0.1 eV per atom above the lowest, with another gap and another ranking of the magnetic orders. In our tests against measurement, r²SCAN bound U₂N₃ too strongly, by 0.12 to 0.15 eV per atom, though it had UN's formation energy right.", "The ground state's moments on uranium are the spins alone, without the orbital moments that spin–orbit coupling brings. The real moments on uranium, and their order, may be quite different, or they may vanish.", "r²SCAN puts the filled 5f levels of uranium too high and the empty ones too low, so the real gap may be much wider than r²SCAN's.", "The ground state's two gaps alone don't show whether spin–orbit coupling has inverted the bands.", "With spin–orbit coupling a gap in r²SCAN is usually too narrow, unless the bands are inverted, so it needn't be nearer the real one than the gap without.", "r²SCAN can choose the wrong magnetic order, or give one to a crystal that really has none."], "caution": "Some of these results are doubtful; see the notes after them.", "structure": {"cell": {"a": 6.886, "c": 16.895}, "sites": [["Na", "3a", 0, 0, 0], ["Na", "9e", 0.5, 0, 0], ["U", "9d", 0.5, 0, 0.5], ["Zr", "3b", 0, 0, 0.5], ["N", "6c", 0, 0, 0.2291], ["N", "18h", 0.1649, 0.8351, 0.1049]], "relaxed_in": "r²SCAN", "starting_structure": "a calculated one from the Alexandria database"}, "values": {"refractive_index_at_long_wavelengths": 2.46, "electronic_permittivity": 6.05, "refractive_index_at_589_nm": 2.67, "refractive_index_at_589_nm_by_polarisation": {"across c": 2.87, "along c": 2.22}, "birefringence_at_long_wavelengths": 0.52, "birefringence_at_589_nm": 0.724, "abbe_number": null, "onset_of_direct_absorption_at_1_per_μm_eV": 2.51, "onset_above_band_gap_eV": 0.02, "onset_of_direct_absorption_at_10_per_μm_eV": 2.51, "direct_absorption_at_589_nm_per_μm": 0, "efficiency_of_an_ideal_solar_cell_0.5_μm_thick_by_direct_absorption_percent": 9.8}, "ground_state": {"method": "r²SCAN", "program": "dft", "energy_above_hull_meV_per_atom": 6, "magnetic_order": "antiferromagnetic"}, "notes_on_the_results": {"notes": ["Every transition is moved up by 1.95 eV, which makes the least direct gap 2.51 eV, as in HSE06. That is also its band gap, to within 0.02 eV. The calculated cell, of 32 atoms, is nearly 8 copies of a smaller one, whose bands it folds together, so the least direct gap here may be an indirect gap of that smaller cell.", "The transition across r²SCAN's least direct gap is weak: its Kane energy 2|p|²/m is 0.04 eV, as a mean over polarisations (0.05 across c and 0.00 along c). The first transition at that point whose mean Kane energy is 1 eV or more lies 2.98 eV higher. But absorption is strong just above that gap, so the transition across the least direct gap doesn't describe the edge.", "Up to 10 eV, the mean ε₂, smoothed by 0.1 eV, has peaks of 0.64 at 3.1 eV and 7.8 at 5.6 eV.", "The mean index rises by 0.8815 from 656 to 486 nm, for an Abbe number of 1.9, which doesn't count, since the crystal absorbs at or near those wavelengths.", "Sunlight (AM1.5G) offers 6.3 mA/cm² above the band gap of 2.49 eV, of which a film 500 nm thick on a mirror, with no reflection at its front, absorbs 4.9. With only the radiative loss of a perfect absorber with that gap, a film's efficiency would be 9.8%. That is as uncertain as the absorption near the edge.", "The shift exceeds the gap that it corrects, so the strength of the absorption near the edge is uncertain. Where that absorption is strong, the index is uncertain too, even at long wavelengths. In a magnet one shift for all transitions is crude, and those within an ion's own shell, which colour many such crystals, are missing. Its magnetic order, with its orbitals, has less symmetry than the given structure, and so adds to any difference between polarisations. Domains, or warmth, would average that part out. With uranium, spin–orbit coupling could lower the edge by anything from almost nothing to about 1.2 eV, and no value from this spectrum is corrected for that. If p, d or f levels of uranium form a band edge, spin–orbit coupling mixes them, which can brighten a weak or forbidden transition, though not one that parity forbids. r²SCAN misplaces the f levels of uranium, so the transitions from or to them are unreliable.", "The order of its spins splits polarisations that the given structure makes alike, so the spread of the onsets is unsure, and the birefringence may owe something to that order.", "The remaining notes are on the crystal's structure and ground state.", "In its magnetic order, a distortion strains the crystal by up to 0.3% and shifts atoms by up to 0.05 Å, which is averaged out in the structure that is given."]}, "run_times": {"this_property": ["HSE06 single point with band energies, 2 runs (32 atoms, 18 k-points, bands at 4 k-points, spin-polarised): 10 to 15 min each on 16 vCPUs (Intel Xeon).", "PBEsol+U single point, 2 runs (32 atoms, 9 k-points, spin-polarised): 49 to 53 s each on 4 vCPUs (Intel Xeon).", "PBEsol+U search for the lowest filling of the orbitals (32 atoms, 9 k-points, spin-polarised, light settings): 3.1 min on 4 vCPUs (Intel Xeon).", "r²SCAN single point with independent-particle optics (32 atoms, 512 k-points, 180 empty bands, k·p interpolation between the k-points, spin-polarised): 67 min on 32 vCPUs (Intel Xeon).", "r²SCAN single point with independent-particle optics (32 atoms, 512 k-points, 1 k-point for the optics, 124 empty bands, spin-polarised): 9.4 min on 16 vCPUs (AMD EPYC).", "Together these used 45 vCPU-hours."]}}